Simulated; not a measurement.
{"formula": "CuMg(SeO4)2", "space_group": "P2_1/c", "property": "lattice thermal conductivity", "of": {"temperature_K": 300}, "method": {"name": "the phonons' Boltzmann equation with three-phonon, four-phonon and isotope scattering but none by spins, and wave-like tunnelling between branches, on forces from r²SCAN", "program": "The DFT code, phono3py 4.13 and FourPhonon 1.3, with our own scripts for the force constants", "known_error": "In our test of r²SCAN near 300 K on 44 crystals that are bonded in three dimensions, it lay typically 13% above single crystals' measured values and 50% above polycrystals', and one in ten was off by a factor of 2. None of those was a metal or a magnet, or held hydrogen."}, "notes": ["The crystal is taken as perfectly ordered, and any mixing of its elements on one kind of site, as in a solid solution, would usually lower the conductivity, and greatly if their masses differ widely.", "The conductivity is a mean over directions, for the perfect lattice as it is at 0 K, whether or not that survives to this temperature.", "The force constants were fitted to the forces in 70 randomly displaced supercells, with Born charges found by perturbation theory with PBEsol+U, on the crystal as relaxed in that, with a U of 7 eV on Cu.", "The forces are those of the antiferromagnetic state that was calculated, at 0 K. Heat that the spins carry is left out, and so is their scattering of phonons. That scattering would lower the lattice's part, above all where the spins are disordered. In our test at 300 K, MnF₂, MnO and MnTe, and NiO and Fe₂O₃ with a U, came out at 0.7 to 1.4 times their measured conductivities, but Cr₂O₃ at 3.4 times.", "The strongest bonds set the cubic forces' share, which says little of a loosely held atom.", "The carriers' medians are weighted by the heat that each mode carries, and that of the free path needn't be the product of the other two. These medians follow whichever modes still carry the heat, so more scattering can raise them.", "Branches are counted from the lowest at each wavevector.", "The phonons' mesh has 225 wavevectors, and a listed mode's share of the heat is that of all its equivalent wavevectors together. The modes nearest Γ also stand for the longer waves that the mesh misses, so their shares, and those of the lowest frequencies, depend on the mesh.", "Tunnelling between branches is in the conductivity, and is left out of the shares of the heat and of the medians.", "An element's sites are numbered in the order in which the structure lists them.", "The heat capacity and the diffusivity too are the vibrations' alone.", "Wavevectors q are in the reciprocal axes of the conventional cell.", "The remaining notes are on the crystal's structure and ground state.", "r²SCAN can choose the wrong magnetic order, or give one to a crystal that really has none."], "caution": "The crystal's structure or ground state is in some doubt; see the notes after the results.", "structure": {"cell": {"a": 5.024, "b": 8.845, "c": 8.061, "beta": 122.52}, "sites": [["Cu", "2a", 0, 0, 0], ["Mg", "2d", 0.5, 0, 0.5], ["Se", "4e", 0.1857, 0.1834, 0.7257], ["O", "4e", 0.1515, 0.6352, 0.9676], ["O", "4e", 0.1784, 0.127, 0.2438], ["O", "4e", 0.2455, 0.1211, 0.9357], ["O", "4e", 0.4829, 0.1284, 0.7115]], "relaxed_in": "r²SCAN", "starting_structure": "a guess, made by putting other elements into another crystal's structure, and relaxing or resizing it with learned potentials"}, "values": {"conductivity_W_per_m_K": 4.3, "conductivity_by_axis_W_per_m_K": {"a": 4.2, "b": 4.4, "c": 4.9}, "principal_conductivities_W_per_m_K": [3.4, 4.4, 5.0], "isotopically_pure_conductivity_W_per_m_K": 4.3, "conductivity_in_100_nm_grains_W_per_m_K": 3.1, "conductivity_by_axis_within_one_100_nm_grain_W_per_m_K": {"a": 3.0, "b": 3.1, "c": 3.6}, "frequency_below_which_heat_is_carried_in_100_nm_grains_cm-1": {"50%": 66, "90%": 211}, "percent_of_heat_by_the_lowest_three_branches_in_100_nm_grains": 58, "lattice_thermal_diffusivity_mm2_per_s": 1.8, "isochoric_heat_capacity_MJ_per_m3_K": 2.37, "heat_carriers": {"median_free_path_nm": 31, "median_speed_km_per_s": 2.6, "median_lifetime_ps": 11, "percent_of_heat_capacity_that_carries_half_the_heat": 0.84}, "frequency_below_which_heat_is_carried_cm-1": {"50%": 52, "90%": 169}, "percent_of_heat_by_frequency_cm-1": {"0 to 50": 45, "50 to 100": 33, "100 to 150": 10, "150 to 200": 4, "200 to 250": 2, "250 to 300": 2, "over 300": 4}, "percent_of_heat_by_branch": {"1": 27, "2": 24, "3": 19, "4": 5, "5": 2, "6": 3, "7 to 72": 21}, "modes_that_carry_the_most_heat": [{"branch": 3, "at": "q = (0, 1/5, 0)", "equivalent_wavevectors": 2, "frequency_cm-1": 46, "speed_km_per_s": 5.8, "lifetime_ps": 27, "percent_of_heat": 4.7}, {"branch": 1, "at": "q = (1/9, 0, −1/5)", "equivalent_wavevectors": 2, "frequency_cm-1": 24, "speed_km_per_s": 2.6, "lifetime_ps": 67, "percent_of_heat": 2.8}, {"branch": 3, "at": "q = (0, 0, 1/5)", "equivalent_wavevectors": 2, "frequency_cm-1": 47, "speed_km_per_s": 4.9, "lifetime_ps": 18, "percent_of_heat": 2.5}, {"branch": 1, "at": "q = (0, 1/5, 0)", "equivalent_wavevectors": 2, "frequency_cm-1": 22, "speed_km_per_s": 2.8, "lifetime_ps": 62, "percent_of_heat": 2.5}, {"branch": 2, "at": "q = (1/9, 0, 0)", "equivalent_wavevectors": 2, "frequency_cm-1": 28, "speed_km_per_s": 3.1, "lifetime_ps": 43, "percent_of_heat": 2.5}, {"branch": 2, "at": "q = (1/9, 1/5, −1/5)", "equivalent_wavevectors": 4, "frequency_cm-1": 39, "speed_km_per_s": 3.1, "lifetime_ps": 26, "percent_of_heat": 2.5}, {"branch": 3, "at": "q = (1/9, 0, −1/5)", "equivalent_wavevectors": 2, "frequency_cm-1": 52, "speed_km_per_s": 5.5, "lifetime_ps": 13, "percent_of_heat": 2.4}, {"branch": 2, "at": "q = (0, 1/5, 1/5)", "equivalent_wavevectors": 4, "frequency_cm-1": 39, "speed_km_per_s": 3.0, "lifetime_ps": 24, "percent_of_heat": 2.1}], "heat_capacity_weighted_anharmonic_linewidth_percent_of_frequency": 2.1, "cubic_forces_at_classical_thermal_displacements_percent_of_harmonic": 15, "four_phonon_percent_of_heat_carrying_phonons_scattering": 12, "tunnelling_percent_of_conductivity": 9}, "ground_state": {"method": "r²SCAN", "program": "dft", "energy_above_hull_meV_per_atom": 0, "magnetic_order": "antiferromagnetic"}, "notes_on_the_results": {"notes": ["The direction of the lowest principal value lies 14° from the normal to b and c.", "The conductivity would be 13% higher without four-phonon scattering, and unchanged in the relaxation-time approximation.", "Our own correction for the longest sound waves, which phono3py's mesh samples poorly, gives 16% of the conductivity.", "The grains' walls are taken to scatter every phonon. The conductivity in grains includes 0.40 W/(m K) of tunnelling, which was calculated again with the walls' scattering added to the modes' widths. The values by axis within one grain include tunnelling.", "Tunnelling isn't calculated again for the mean values without four-phonon scattering and with one isotope of each element, but is held at 0.40 W/(m K).", "By the fitted force constants, the lowest optical mode at Γ is 63 cm⁻¹, moving the atoms mostly along a, with 37% of its kinetic energy on O (15% on O3 and 13% on O4), 30% on Se and 29% on Cu; and the lowest mode of the waves that double the cell, at q = (0, 1/2, 0), is 48 cm⁻¹, moving the atoms mostly along a, with 38% of its kinetic energy on Se, 36% on O (12% on O3 and 10% on O4) and 21% on Cu. A mode can be low because its atoms are heavy, so these shares needn't show which atom is held most loosely.", "A separate calculation of its harmonic spectrum, by frozen waves, found no imaginary mode at its own wavevectors.", "The remaining notes are on the crystal's structure and ground state.", "Without a U, the gap in r²SCAN of a compound with moments on an open d shell can be several times too narrow."]}, "run_times": {"this_property": ["Drawing of randomly displaced supercells: 3 s on 4 vCPUs (Intel Xeon).", "r²SCAN single point, 74 runs (spin-polarised): from 24 s (72 atoms, 2×2×2 k-mesh) to 2.7 min (120 atoms, 8 k-points) on 16 vCPUs, summing to 61 min.", "PBEsol+U single point, 3 runs (24 atoms, spin-polarised): from 9 s (36 k-points) to 33 s (144 k-points) on 16 vCPUs, summing to 53 s.", "PBEsol+U single point, 2 runs (24 atoms, 24 k-points, spin-polarised, light settings): 18 to 20 s each on 4 vCPUs (AMD EPYC).", "PBEsol+U search for the lowest filling of the orbitals, 2 runs (24 atoms, 12 k-points, spin-polarised, light settings): 15 to 19 s each on 4 vCPUs (AMD EPYC).", "PBEsol+U relaxation (24 atoms, 36 k-points, spin-polarised, 6 steps): 13 s on 16 vCPUs (AMD EPYC).", "PBEsol+U single point with band energies, 3 runs (24 atoms, 144 k-points, spin-polarised): from 38 s (bands at 60 k-points) to 55 s (bands at 84 k-points) on 16 vCPUs (AMD EPYC), summing to 2.2 min.", "PBEsol+U DFPT permittivity and Born charges with their ground state (24 atoms, 48 k-points, further k-points of its own for the field's response, spin-polarised): 80 s on 16 vCPUs (AMD EPYC).", "phono3py and FourPhonon, phonon Boltzmann transport with three-phonon scattering and randomly sampled four-phonon processes, after a fit of force constants to given forces (24 atoms, 225 three-phonon q-points): 6.1 min on 16 vCPUs (AMD EPYC).", "Together these used 19 vCPU-hours."]}}